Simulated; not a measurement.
{"formula": "LiCr(PO4)F", "space_group": "P-1", "property": "orbital make-up of the electronic states", "method": {"name": "r²SCAN+U (U = 1 eV on Cr), with Löwdin's projections of the states", "program": "our DFT code", "known_error": "In our tests on eleven compounds of Cr to Ni, VASP's U, which acts on other orbitals than our DFT code's, gave the d states 1 to 9 points more of the valence edge, in one made the lowest empty state another band's, and moved the d states' centre up by up to 0.4 eV and the anion's p down by up to 0.6 in the five where those were compared, while another choice of orbitals often changes a share by 10 to 60% of itself."}, "notes": ["Our DFT code projects the states on free atoms' orbitals, made orthogonal by Löwdin's method, and our own script averages over energy, so counts and shares are approximate.", "A shell's centre is the mean energy of the middle 80% of its filled states, over all its element's atoms, and its marks are the means around their 10% and 90% points. Its count includes its share of the bonds, so a formally empty shell has one too.", "What a shell has below the lowest energy that is counted, as in the 2s bands of N, O and F, is left out, so its count can be short.", "Energies are from the valence-band top, and states are counted down to −12 eV. A shell may have gaps between its marks, so its centre is a mean and needn't be a level. Weight in a distant band can pull a mark far out, and the centre too.", "The U lowers the filled states of the shell that it acts on and raises the empty ones, so these figures depend on its size.", "The shares of the highest filled and the lowest empty state are means over any states that are degenerate with them. Those within 0.3 eV can differ, since a flatter band nearby can outweigh that state.", "The rest of the states lies in shells that aren't named, such as most elements' outer s, or in no orbital, as between the atoms. Most metals' empty p shells aren't projected on, so their neighbours' counts and shares take in part of that weight.", "The remaining notes are on the crystal's structure and ground state.", "In our tests on oxides, the gap in r²SCAN with a U missed measured ones by 0.5 eV on average, and was about as often too wide as too narrow.", "r²SCAN+U can choose the wrong magnetic order, or give one to a crystal that really has none."], "caution": "The crystal's structure or ground state is in some doubt; see the notes after the results.", "values": {"filled_shells": {"Cr 3d": {"electrons_per_atom": 4.0, "centre_eV": -2.67, "lower_mark_eV": -6.4, "upper_mark_eV": -0.5}, "P 3p": {"electrons_per_atom": 1.0, "centre_eV": -5.95, "lower_mark_eV": -7.0, "upper_mark_eV": -3.1}, "O 2p": {"electrons_per_atom": 5.1, "centre_eV": -3.69, "lower_mark_eV": -7.1, "upper_mark_eV": -1.3}, "F 2p": {"electrons_per_atom": 5.6, "centre_eV": -5.41, "lower_mark_eV": -6.8, "upper_mark_eV": -3.3}}, "shares_within_0.3_eV_of_the_valence_band_top_percent": {"O 2p": 50, "Cr 3d": 46, "F 2p": 1, "the rest": 3}, "shares_within_0.3_eV_of_the_conduction_band_bottom_percent": {"Cr 3d": 77, "F 2p": 7, "O 2p": 5, "the rest": 10}, "shares_of_the_highest_filled_state_percent": {"O 2p": 52, "Cr 3d": 45, "the rest": 2}, "shares_of_the_lowest_empty_state_percent": {"Cr 3d": 78, "F 2p": 6, "O 2p": 5, "P 3p": 1, "the rest": 11}, "other_spins_edge_below_the_valence_band_top_eV": 0.97, "other_spins_edge_above_the_conduction_band_bottom_eV": 1.08, "top_and_bottom_have_opposite_spins": false}, "structure": {"cell": {"a": 5.122, "b": 5.272, "c": 7.129, "alpha": 106.96, "beta": 108.29, "gamma": 98.35}, "sites": [["Li", "2i", 0.2708, 0.6165, 0.195], ["Cr", "1a", 0, 0, 0], ["Cr", "1b", 0, 0, 0.5], ["P", "2i", 0.3215, 0.6422, 0.7612], ["O", "2i", 0.1151, 0.6628, 0.8827], ["O", "2i", 0.2541, 0.7859, 0.6022], ["O", "2i", 0.3098, 0.3385, 0.6563], ["O", "2i", 0.3702, 0.2399, 0.0767], ["F", "2i", 0.1272, 0.9349, 0.2639]], "relaxed_in": "r²SCAN+U (U = 1 eV on Cr)", "starting_structure": "a calculated one from the Materials Project"}, "ground_state": {"method": "r²SCAN+U", "program": "our DFT code", "energy_above_hull_meV_per_atom": 0, "magnetic_order": "ferromagnetic", "kind_of_order_is_decided_in_this_method": false}, "notes_on_the_results": {"notes": ["The remaining notes are on the crystal's structure and ground state.", "The magnetic order is undecided, since the lowest states are too close to rank with confidence.", "The gap depends on the order: in r²SCAN+U and on the same k-points, another state, with opposed spins and no net moment, has a gap that is 0.26 eV wider."]}, "run_times": {"this_property": ["Our DFT code, r²SCAN+U single point with density of states (16 atoms, 120 k-points, 1,296-point k-mesh for the density of states, spin-polarised): 58 s on 16 vCPUs (AMD EPYC)."]}}